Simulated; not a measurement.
{"formula": "K3CrS3", "space_group": "C2/m", "property": "orbital make-up of the electronic states", "method": {"name": "r²SCAN+rVV10, with Löwdin's projections of the states", "program": "our DFT code", "known_error": "In our tests on 61 crystals, our DFT code and VASP agreed within 0.05 eV on a centre and 1 point on a share nine times in ten, but another choice of orbitals often changes a share by 10 to 60% of itself, and typically moves a centre by 0.1 eV, or by 0.3 for an early metal's d and 0.7 for a metal's p."}, "notes": ["Our DFT code projects the states on free atoms' orbitals, made orthogonal by Löwdin's method, and our own script averages over energy, so counts and shares are approximate.", "A shell's centre is the mean energy of the middle 80% of its filled states, over all its element's atoms, and its marks are the means around their 10% and 90% points. Its count includes its share of the bonds, so a formally empty shell has one too.", "Energies are from the valence-band top, and states are counted down to −17 eV. A shell may have gaps between its marks, so its centre is a mean and needn't be a level. Weight in a distant band can pull a mark far out, and the centre too.", "The shares of the highest filled and the lowest empty state are means over any states that are degenerate with them. Those within 0.3 eV can differ, since a flatter band nearby can outweigh that state.", "The rest of the states lies in shells that aren't named, such as most elements' outer s, or in no orbital, as between the atoms. Most metals' empty p shells aren't projected on, so their neighbours' counts and shares take in part of that weight.", "The remaining notes are on the crystal's structure and ground state.", "Without a U, the gap in r²SCAN+rVV10 of a compound with moments on an open d shell can be several times too narrow.", "r²SCAN+rVV10 can choose the wrong magnetic order, or give one to a crystal that really has none."], "caution": "The crystal's structure or ground state is in some doubt; see the notes after the results.", "structure": {"cell": {"a": 8.381, "b": 12.487, "c": 7.584, "beta": 101.99}, "sites": [["K", "4g", 0, 0.1773, 0], ["K", "4h", 0, 0.2612, 0.5], ["K", "4i", 0.3898, 0, 0.1401], ["Cr", "4i", 0.1587, 0, 0.641], ["S", "4i", 0.1095, 0, 0.3321], ["S", "8j", 0.2078, 0.3561, 0.2231]], "relaxed_in": "r²SCAN+rVV10", "starting_structure": "a calculated one from the Alexandria database"}, "values": {"filled_shells": {"K 3p": {"electrons_per_atom": 6.0, "centre_eV": -14.29, "lower_mark_eV": -14.6, "upper_mark_eV": -14.1}, "Cr 3d": {"electrons_per_atom": 4.8, "centre_eV": -2.5, "lower_mark_eV": -5.0, "upper_mark_eV": -0.3}, "S 3p": {"electrons_per_atom": 5.1, "centre_eV": -2.72, "lower_mark_eV": -4.1, "upper_mark_eV": -1.3}}, "shares_within_0.3_eV_of_the_valence_band_top_percent": {"Cr 3d": 50, "S 3p": 43, "the rest": 7}, "shares_within_0.3_eV_of_the_conduction_band_bottom_percent": {"Cr 3d": 52, "S 3p": 37, "the rest": 11}, "shares_of_the_highest_filled_state_percent": {"Cr 3d": 48, "S 3p": 46, "the rest": 5}, "shares_of_the_lowest_empty_state_percent": {"Cr 3d": 52, "S 3p": 33, "the rest": 15}}, "ground_state": {"method": "r²SCAN+rVV10", "program": "our DFT code", "energy_above_hull_meV_per_atom": 49, "magnetic_order": "antiferromagnetic", "kind_of_order_is_decided_in_this_method": false}, "notes_on_the_results": {"notes": ["The highest energy at which K 3p holds most of the states is −14.07 eV, and the next band begins 0.60 eV above that.", "The remaining notes are on the crystal's structure and ground state.", "The magnetic order is undecided, since the lowest states are too close to rank with confidence.", "The gap depends on the order: in r²SCAN+rVV10 and on the same k-points, another state, with a net moment of 3.0 μB per formula unit, has a gap that is 0.19 eV narrower."]}, "run_times": {"this_property": ["Our DFT code, r²SCAN+rVV10 single point with density of states (28 atoms, 75 k-points, 256-point k-mesh for the density of states, spin-polarised): 9.6 min on 16 vCPUs (Intel Xeon)."]}}